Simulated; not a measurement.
{"formula": "TlInP2Se6", "space_group": "P-1", "property": "relaxed structure and ground state", "method": {"name": "r²SCAN0", "program": "dft", "in_general": "The crystal is relaxed with density functional theory in a plane-wave PAW code, using r²SCAN0, a hybrid of r²SCAN with a quarter of exact exchange, with spin. DFT starts from a learned potential's guess (PET-MAD or PET-OMat) where that lies near the starting structure, and from the starting structure too where the guess goes far. A few collinear magnetic orders are tried wherever a moment survives, and the relaxation keeps the starting symmetry unless such an order lowers it. All this is at 0 K, for perfectly ordered crystals, without zero-point energy, spin–orbit coupling, a Hubbard U or long-range dispersion forces. Here r²SCAN relaxes each crystal first and searches its magnetic orders. r²SCAN0 then relaxes it again on a coarser k-mesh, and its energy is corrected to the usual mesh by the change that r²SCAN shows between the two. In HSE06, where we tested it, that leaves an error of about 2 meV per atom in an insulator, and up to 20 in a metal. Where both functionals give a crystal no moments and a gap of over 0.15 eV, and r²SCAN shows that the coarser mesh displaces its structure, that is corrected in the same way.", "caveats": ["Here k is in the reciprocal axes of the conventional cell. r²SCAN0 is meant for wide gaps. In our tests, those that it put under 5 eV were 0.8 eV too wide on average.", "Spin–orbit coupling, which is left out, may narrow this gap. In our tests on 202 insulators with thallium, pooled over methods from PBE and r²SCAN to hybrids and G₀W₀, it took 0.15 eV off the gap in the median, and up to 1.0."]}, "values": {"volume_Å3_per_atom": 28.13, "density_g_per_cm3": 5.05, "formation_energy_eV_per_atom": -0.427, "band_gap_eV": 3.26, "least_direct_gap_eV": 3.37, "magnetic_order": "none"}, "structure": {"cell": {"a": 6.497, "b": 7.847, "c": 12.246, "alpha": 101.84, "beta": 93.52, "gamma": 111.38}, "sites": [["Tl", "2i", 0.1783, 0.3154, 0.0363], ["In", "2i", 0.2924, 0.0717, 0.5914], ["P", "2i", 0.0831, 0.6699, 0.2951], ["P", "2i", 0.1996, 0.9462, 0.2472], ["Se", "2i", 0.0386, 0.2701, 0.5406], ["Se", "2i", 0.0913, 0.9796, 0.7687], ["Se", "2i", 0.1752, 0.5357, 0.8319], ["Se", "2i", 0.3247, 0.9158, 0.0914], ["Se", "2i", 0.3723, 0.595, 0.314], ["Se", "2i", 0.4611, 0.1447, 0.3896]], "relaxed_in": "r²SCAN0", "starting_structure": "a measured one from the Crystallography Open Database", "before_relaxation": {"space_group": "P-1", "cell": {"a": 6.431, "b": 7.5, "c": 12.124, "alpha": 100.55, "beta": 93.74, "gamma": 113.45}, "sites": [["Tl", "2i", 0.1888, 0.3281, 0.0387], ["In", "2i", 0.2938, 0.0696, 0.5937], ["P", "2i", 0.066, 0.6531, 0.2967], ["P", "2i", 0.1999, 0.946, 0.2467], ["Se", "2i", 0.0563, 0.285, 0.5373], ["Se", "2i", 0.0946, 0.9807, 0.7765], ["Se", "2i", 0.2043, 0.5604, 0.8306], ["Se", "2i", 0.329, 0.9095, 0.0897], ["Se", "2i", 0.3573, 0.5744, 0.3171], ["Se", "2i", 0.4689, 0.1586, 0.39]]}}, "measured": ["Measured at 175 K: a = 6.431 Å, b = 7.500 Å, c = 12.124 Å, α = 100.55°, β = 93.74° and γ = 113.45° (McGuire et al., Chemistry of Materials, 2005; COD 4000513). The relaxed volume is 8.0% larger. In the measured cell, the relaxed fractional coordinates put every atom within 0.21 Å of its measured place."], "notes_on_the_results": {"notes": ["Relaxed TlInP₂Se₆: space group P-1, 20 atoms in the primitive cell, 28.13 Å³ per atom, 5.05 g/cm³", "Neighbours: Tl has 7 Se at 3.21 to 3.76 Å [1 more Se at 4.05 Å]. In has 6 Se at 2.69 to 2.84 Å [InSe₆ octahedron, angles 83 to 103°]. P1 and P2 have 3 Se at 2.12 to 2.23 Å and 1 P at 2.24 Å. Se1 and Se6 have 1 P at 2.22 to 2.23 Å and 2 In at 2.76 to 2.84 Å. Se2 has 1 P at 2.18 Å, 1 In at 2.69 Å (P–Se–In 103°) and 2 Tl at 3.62 and 3.74 Å. Se3 has 1 P at 2.12 Å and 2 Tl at 3.30 and 3.32 Å. Se4 has 1 P at 2.12 Å and 2 Tl at 3.21 and 3.76 Å. Se5 has 1 P at 2.18 Å, 1 In at 2.69 Å (P–Se–In 103°) and 1 Tl at 3.52 Å. The shortest Tl–P distance is 3.83 Å and In–In 3.93 Å.", "The strongest bonds, judged by their lengths, form layers, and the shortest contact between those is Se–Se at 3.40 Å.", "DFT ends in this structure both from the starting structure and from a learned potential's guess. Those two relaxations were in r²SCAN, from whose result r²SCAN0 went on.", "Formation energy: −0.427 eV per atom, from hcp Tl (space group P6_3/mmc), tetragonal In (space group I4/mmm), black P (space group Cmce; measured enthalpies usually start from red P or else from white P, which lies higher) and trigonal Se (space group P3_121).", "Magnetism: no moments.", "r²SCAN had relaxed the crystal to 28.25 Å³ per atom.", "Band gap (r²SCAN0): 3.26 eV, indirect, from a point near k = (0.41, −0.34, 0.51) to a point near k = (0, 0.07, −0.33). The least direct gap is 3.37 eV, at a point near k = (−0.46, 0.34, 0.41). Spin–orbit coupling, which is left out, may narrow this gap. In our tests on 202 insulators with thallium, pooled over methods from PBE and r²SCAN to hybrids and G₀W₀, it took 0.15 eV off the gap in the median, and up to 1.0. On this structure r²SCAN's gap is 1.91 eV, and its least direct gap is 2.00 eV. Here k is in the reciprocal axes of the conventional cell. r²SCAN0 is meant for wide gaps. In our tests, those that it put under 5 eV were 0.8 eV too wide on average."]}, "run_times": {"this_calculation": ["r²SCAN single point, 3 runs (20 atoms): from 12 s to 17 s (both of those: 18 k-points, spin-polarised) on 16 vCPUs (AMD EPYC), summing to 45 s.", "r²SCAN single point (20 atoms, 18 k-points): 21 s on 4 vCPUs (AMD EPYC).", "r²SCAN relaxation, 3 runs (20 atoms): from 23 s (18 k-points, 8 steps) to 44 s (84 k-points, 2 steps) on 16 vCPUs, summing to 91 s.", "r²SCAN0 relaxation (20 atoms, 18 k-points, 7 steps): 2.4 min on 32 vCPUs (AMD EPYC).", "r²SCAN single point with band energies, 3 runs (20 atoms, 18 k-points): from 18 s (bands at 45 k-points) to 25 s (bands at 110 k-points) on 16 vCPUs (AMD EPYC), summing to 63 s.", "r²SCAN0 single point with band energies (20 atoms, 18 k-points, bands at 7 k-points): 56 s on 32 vCPUs (AMD EPYC).", "Together these used 2.7 vCPU-hours."]}}